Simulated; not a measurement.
{"series": "The W adatom on W5Si3 (W5Si3 type)", "what_changes": "the face", "about": "These values are gathered from the members' own records, and the series may have further members that aren't given here. A pair of members is compared in the methods that have both. The methods disagree on it if two put it in opposite orders, each by more than any stated margin, and it's otherwise too close to tell if one is within that margin. Signs are counted likewise. A percentage is null where the mean size is within the margin. Agreement between methods doesn't show that they're right.", "quantities": [{"quantity": "its migration barrier in the easiest direction, in eV", "methods_and_checks": ["Plane-wave DFT, on the structures of each member's meta-GGA, which began from a learned potential's search. PBEsol and RPBE are single points. A migration barrier is the highest saddle of the lowest route found on which the defect advances without end, over the lowest form that has the same atoms, which needn't lie on that route. The faces are bare and relaxed, and are ideal cuts unless a note says otherwise. A plane's energy here is the mean of an ideal cut's two sides, so a single face of another plane can be lower. This method missed its lab check. The main method differed from 11 measured barriers of a metal's own adatom, on faces of Al, Cu, Ir, Rh and W, by 22% on average (9 too high), and gave no value for 1 more. Our limit for passing is 20%. Vacancies, formation energies and compounds' faces are unchecked."], "members": [{"member": "(100)"}, {"member": "(101)"}, {"member": "(101), in a rearranged cut"}, {"member": "(110)"}, {"member": "(110), in a rearranged cut"}]}, {"quantity": "its activation energy in the easiest direction, with its effective formation from the bulk at the exact composition, in eV", "methods_and_checks": ["Plane-wave DFT, on the structures of each member's meta-GGA, which began from a learned potential's search. PBEsol and RPBE are single points. A migration barrier is the highest saddle of the lowest route found on which the defect advances without end, over the lowest form that has the same atoms, which needn't lie on that route. The faces are bare and relaxed, and are ideal cuts unless a note says otherwise. A plane's energy here is the mean of an ideal cut's two sides, so a single face of another plane can be lower. This method missed its lab check. The main method differed from 11 measured barriers of a metal's own adatom, on faces of Al, Cu, Ir, Rh and W, by 22% on average (9 too high), and gave no value for 1 more. Our limit for passing is 20%. Vacancies, formation energies and compounds' faces are unchecked."], "members": [{"member": "(100)"}, {"member": "(101)"}, {"member": "(101), in a rearranged cut"}, {"member": "(110)"}, {"member": "(110), in a rearranged cut"}]}]}